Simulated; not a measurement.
{"formula": "Tl2MnF5·H2O", "space_group": "Cmcm", "property": "surface energy and band edges", "of": {"face": "(0 1 0)", "termination": "2 F, with 2 Tl at 0.28 Å beneath it as cut"}, "method": {"name": "r²SCAN+U+rVV10 (U = 1.7 eV on Mn) on a slab", "program": "dft", "known_error": "Magnets with a gap are untested, and on ten faces of other crystals ionisation energies were on average 0.8 eV too low in r²SCAN and 0.4 eV off in HSE06, and up to 1.7 and 1.1 too low. No slab in those tests had a U."}, "notes": ["The slab was started in the crystal's magnetic order, and no other was tried at the face.", "The moments are sizes, for each element's outermost atoms, however deep those lie. Each is within a sphere whose radius is about 0.4 of its atom's shortest bond, so a change in that bond at the face changes the value by that alone.", "The cut parts a slightly buckled plane of atoms, and a face that ends in the whole plane can have very different values.", "The cut breaks 10.2 Tl–F (2.87 Å) bonds per nm², besides 5.1 H–F (1.73 Å) contacts, for the two new faces together.", "In the slab's middle, the orbitals that have a U started from the crystal's own filling. Near its faces they went on from a thinner slab's, which had started from that too. The free atoms were slightly shaken. The outer ions' other fillings weren't searched, and one may lie lower.", "The slab is bare and stoichiometric. A learned potential (PET-OMat) chose its cut and starting positions, from which r²SCAN+U+rVV10 relaxed it, with its middle held. A reconstruction may have been missed.", "The remaining notes are on the crystal's structure and ground state.", "In our tests on five chlorides and bromides, the gap in r²SCAN with a U was up to 1.5 eV too narrow. We have tested no fluoride, whose gap may be several eV too narrow.", "r²SCAN+U+rVV10 can choose the wrong magnetic order, or give one to a crystal that really has none."], "caution": "Some of these results are doubtful; see the notes after them.", "structure": {"cell": {"a": 9.336, "b": 7.719, "c": 8.394}, "sites": [["Tl", "8g", 0.2112, 0.293, 0.25], ["Mn", "4a", 0, 0, 0], ["O", "4c", 0, 0.5426, 0.25], ["H", "8f", 0, 0.3816, 0.6565], ["F", "4c", 0, -0.0048, 0.25], ["F", "8e", 0.1988, 0, 0], ["F", "8f", 0, 0.243, 0.005]], "relaxed_in": "r²SCAN+U+rVV10 (U = 1.7 eV on Mn)", "starting_structure": "a calculated one from the Materials Project", "slab": {"atoms": 110, "thickness_A": 19.3, "surface_cell": {"a": 8.39, "b": 9.34, "gamma": 90.0}}}, "values": {"surface_energy_J_per_m2": 0.37, "ionisation_energy_eV": 6.26, "electron_affinity_eV": 4.18, "gap_at_face_eV": 2.08, "tensile_surface_stress_averaged_over_directions_N_per_m": 0.4, "outer_atoms_move_out_from_slab_middle_A": {"F": -0.08}, "moment_within_spheres_of_topmost_atoms_μB": {"Mn": 3.25}, "their_moment_within_spheres_in_the_crystal_μB": {"Mn": 3.28}}, "ground_state": {"method": "r²SCAN+U+rVV10", "program": "dft", "energy_above_hull_meV_per_atom": 0, "magnetic_order": "antiferromagnetic"}, "notes_on_the_results": {"notes": ["Relaxing moves H atoms by up to 1.4 Å, so the values are of a face that has rearranged, and may no longer end as it was cut.", "A calculation of the band edges in HSE06 failed.", "The values leave out spin–orbit coupling, which takes the crystal's gap from 2.08 to 2.06 eV, and can move both band edges.", "Another cut of this face gives 0.4 J/m²."]}, "run_times": {"this_property": ["The learned potential PET-OMat, first guess at the structure, which DFT may not use (22 atoms): 11 s on 4 vCPUs (AMD EPYC).", "The learned potential PET-OMat, screening and relaxations of candidate slabs, 4 runs (at most 96 atoms): from 2.2 min (1 face) to 15 min (12 faces) on 16 vCPUs, summing to 26 min.", "r²SCAN+U+rVV10 relaxation in a fixed cell, 11 runs (spin-polarised): from 31 s (22 atoms, 60 k-points, 5 steps) to 3.5 min (110 atoms, 6 k-points, cell with vacuum, 6 steps) on 16 vCPUs (AMD EPYC), summing to 19 min.", "r²SCAN+U+rVV10 single point, 21 runs (spin-polarised): from 10 s (22 atoms, 54 k-points) to 15 min (110 atoms, 42 k-points, cell with vacuum) on 16 vCPUs (AMD EPYC), summing to 54 min.", "r²SCAN+U+rVV10 single point with band energies, 5 runs (spin-polarised): from 8 s (22 atoms, 32 k-points, bands at 1 k-point) to 5.2 min (110 atoms, 9 k-points, bands at 17 k-points, cell with vacuum) on 16 vCPUs (AMD EPYC), summing to 16 min.", "HSE06 single point (22 atoms, 32 k-points, spin-polarised): 46 s on 16 vCPUs (AMD EPYC).", "HSE06 single point, unfinished, 2 runs (66 atoms, 4 k-points, spin-polarised, cell with vacuum): 10 to 20 h each on 16 vCPUs (AMD EPYC).", "HSE06 single point (44 atoms, 4 k-points, spin-polarised, cell with vacuum): 25 min on 16 vCPUs (AMD EPYC).", "HSE06 single point (66 atoms, 4 k-points, spin-polarised, cell with vacuum): 76 min on 32 vCPUs (Intel Xeon).", "Together these used 559 vCPU-hours.", "These runs were for 6 cuts of its faces together."]}}